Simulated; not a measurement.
{"formula": "Ca3Cu2O5", "space_group": "Immm", "property": "surface energy and band edges", "of": {"face": "(0 1 1)", "termination": "half a plane of O, with Cu at 0.36 Å, O at 0.73 Å and Ca at 1.16 Å beneath it as cut"}, "method": {"name": "r²SCAN on a slab", "program": "dft", "known_error": "Magnets with a gap are untested, and on ten faces of other crystals ionisation energies were on average 0.8 eV too low in r²SCAN and 0.4 eV off in HSE06, and up to 1.7 and 1.1 too low."}, "notes": ["The slab was started in the crystal's magnetic order, and no other was tried at the face.", "The moments are sizes, for each element's outermost atoms, however deep those lie. Each is within a sphere whose radius is about 0.4 of its atom's shortest bond, so a change in that bond at the face changes the value by that alone.", "The cut leaves half of one plane on each side, and a face that ends in a whole plane can have very different values.", "The slab's atoms weren't shaken in DFT, so any distortion that orders the orbitals at the face may have been missed. In our tests with a U on six faces whose ions have a choice of orbitals, shaking lowered two surface energies, by 12 and 23%.", "The slab is bare and stoichiometric. A learned potential (PET-OMat) chose its cut and starting positions, from which r²SCAN relaxed it, with its middle held. A reconstruction may have been missed.", "The remaining notes are on the crystal's structure and ground state.", "r²SCAN can choose the wrong magnetic order, or give one to a crystal that really has none."], "caution": "Some of these results are doubtful; see the notes after them.", "structure": {"cell": {"a": 3.215, "b": 3.801, "c": 19.801}, "sites": [["Ca", "2a", 0, 0, 0], ["Ca", "4i", 0, 0, 0.188], ["Cu", "4i", 0, 0, 0.4024], ["O", "2c", 0.5, 0.5, 0], ["O", "4i", 0, 0, 0.3046], ["O", "4j", 0.5, 0, 0.0961]], "relaxed_in": "r²SCAN", "starting_structure": "a calculated one, made by putting other elements into a structure from the Materials Project or the Crystallography Open Database and relaxing it with the learned potential PET-OMat", "slab": {"atoms": 100, "thickness_A": 18.7, "surface_cell": {"a": 6.43, "b": 10.21, "gamma": 80.9}}}, "values": {"surface_energy_J_per_m2": 1.19, "ionisation_energy_eV": 5.01, "electron_affinity_eV": 4.05, "gap_at_face_eV": 0.95, "tensile_surface_stress_averaged_over_directions_N_per_m": -0.1, "outer_atoms_move_out_from_slab_middle_A": {"O": 0.14}, "moment_within_spheres_of_topmost_atoms_μB": {"Cu": 0.39}, "their_moment_within_spheres_in_the_crystal_μB": {"Cu": 0.48}}, "ground_state": {"method": "r²SCAN", "program": "dft", "energy_above_hull_meV_per_atom": 4, "magnetic_order": "antiferromagnetic"}, "notes_on_the_results": {"notes": ["Relaxing forms new Cu–O bonds of 1.85 Å in place of severed ones.", "It moves O atoms by up to 1.9 Å, so the values are of a face that has rearranged, and may no longer end as it was cut.", "A calculation of the band edges in HSE06 failed.", "The cut breaks 18.5 Ca–O (2.49 Å) and 9.3 Cu–O (1.90 to 1.93 Å) bonds per nm², for the two new faces together.", "The remaining notes are on the crystal's structure and ground state.", "Without a U, the gap in r²SCAN of a compound with moments on an open d shell can be several times too narrow."]}, "run_times": {"this_property": ["The learned potential PET-OMat, first guess at the structure, which DFT may not use (20 atoms): 13 s on 4 vCPUs (AMD EPYC).", "The learned potential PET-OMat, screening and relaxations of candidate slabs, 4 runs: from 60 s (at most 96 atoms, 1 face) to 5.2 min (at most 200 atoms, 5 faces) on 16 vCPUs, summing to 10 min.", "r²SCAN relaxation in a fixed cell, 8 runs (spin-polarised, cell with vacuum): from 41 s (40 atoms, 25 k-points, 4 steps) to 6.0 min (100 atoms, 15 k-points, 4 steps) on 16 vCPUs (AMD EPYC), summing to 24 min.", "r²SCAN single point, 16 runs (spin-polarised): from 15 s (20 atoms, 126 k-points) to 8.0 min (100 atoms, 18 k-points, cell with vacuum) on 16 vCPUs (AMD EPYC), summing to 34 min.", "r²SCAN single point with band energies, 5 runs (spin-polarised): from 14 s (20 atoms, 108 k-points, bands at 1 k-point) to 13 min (100 atoms, 18 k-points, bands at 22 k-points, cell with vacuum) on 16 vCPUs (AMD EPYC), summing to 33 min.", "r²SCAN single point with band energies (20 atoms, 40 k-points, bands at 1 k-point, spin-polarised): 16 s on 4 vCPUs (AMD EPYC).", "HSE06 single point with band energies (20 atoms, 40 k-points, bands at 9 k-points, spin-polarised): 79 s on 16 vCPUs (AMD EPYC).", "HSE06 single point (40 atoms, 16 k-points, spin-polarised, cell with vacuum): 56 min on 16 vCPUs (AMD EPYC).", "HSE06 single point, unfinished, 3 runs (60 atoms, spin-polarised, cell with vacuum): from 5.0 h (6 k-points) to 6.7 h (8 k-points) on 16 vCPUs (AMD EPYC), summing to 17 h.", "HSE06 single point, with its SCF unconverged (60 atoms, 8 k-points, spin-polarised, cell with vacuum): 19 min on 16 vCPUs (AMD EPYC).", "Together these used 314 vCPU-hours.", "These runs were for 4 cuts of its faces together."]}}